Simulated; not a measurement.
{"formula": "La3Al2Si3", "space_group": "Cmcm", "property": "Bader charges", "method": {"name": "r²SCAN, with Bader's analysis of the density", "program": "our DFT code", "known_error": "In our tests on over 100 crystals, our DFT code's and VASP's mean charges of an element differed by 0.01 e in the median, and by about 0.3 e at most, in perchlorates, where our DFT code's match a calculation with all the electrons."}, "notes": ["Sites are numbered by element in the order of the structure's list, and are given only where an element's atoms differ by 0.05 e or more.", "A Bader charge is not an oxidation state: in a salt it's usually smaller, and in an alloy it also counts how the atoms share the space.", "Our own script averages the atoms' charges, and gives any maximum of the density on a bond between two like atoms of a non-metal or metalloid to those atoms.", "Electrons between the atoms, as in an electride, count as an atom's unless the density has a maximum there."], "caution": "The crystal's structure or ground state is in some doubt; see the notes after the results.", "structure": {"cell": {"a": 4.267, "b": 11.472, "c": 15.777}, "sites": [["La", "4c", 0, 0.0425, 0.25], ["La", "8f", 0, 0.3481, 0.0917], ["Al", "8f", 0, 0.3632, 0.6192], ["Si", "4c", 0, 0.7627, 0.25], ["Si", "8f", 0, 0.0681, 0.0556]], "relaxed_in": "r²SCAN", "starting_structure": "a calculated one from the Alexandria database"}, "values": {"mean_charges_e": {"La": 1.31, "Al": 0.83, "Si": -1.86}, "charges_of_unlike_sites_e": {"La1": 1.21, "La2": 1.36, "Si1": -2.03, "Si2": -1.78}, "mean_basin_volumes_Å3": {"La": 24.5, "Al": 14.7, "Si": 30.0}}, "ground_state": {"method": "r²SCAN", "program": "our DFT code", "energy_above_hull_meV_per_atom": 89, "magnetic_order": "ferromagnetic", "kind_of_order_is_decided_in_this_method": false}, "notes_on_the_results": {"notes": ["The remaining notes are on the crystal's structure and ground state.", "The magnetic order is undecided, since a rougher run with opposed spins, which are slight within the atomic spheres, ended near or below parallel spins and wasn't followed up. DFT often gives a metal weak moments that the real one lacks, so this one's may not be real."]}, "run_times": {"this_property": ["Our DFT code, r²SCAN single point with Bader charges (16 atoms, 288 k-points, spin-polarised): 72 s on 16 vCPUs (AMD EPYC)."]}}